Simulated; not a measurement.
{"formula": "SrRhIn2Al2", "space_group": "Pmma", "property": "Bader charges", "method": {"name": "r²SCAN, with Bader's analysis of the density", "program": "our DFT code", "known_error": "In our tests on over 100 crystals, our DFT code's and VASP's mean charges of an element differed by 0.01 e in the median, and by about 0.3 e at most, in perchlorates, where our DFT code's match a calculation with all the electrons."}, "notes": ["Sites are numbered by element in the order of the structure's list, and are given only where an element's atoms differ by 0.05 e or more.", "A Bader charge is not an oxidation state: in a salt it's usually smaller, and in an alloy it also counts how the atoms share the space.", "Our own script averages the atoms' charges, and gives any maximum of the density on a bond between two like atoms of a non-metal or metalloid to those atoms.", "Electrons between the atoms, as in an electride, count as an atom's unless the density has a maximum there."], "structure": {"cell": {"a": 8.344, "b": 4.217, "c": 7.356}, "sites": [["Sr", "2e", 0.25, 0, 0.3921], ["Rh", "2e", 0.25, 0, 0.844], ["In", "4j", 0.0541, 0.5, 0.7092], ["Al", "2a", 0, 0, 0], ["Al", "2f", 0.25, 0.5, 0.0444]], "relaxed_in": "r²SCAN", "starting_structure": "a calculated one from the Open Quantum Materials Database"}, "values": {"mean_charges_e": {"Sr": 1.31, "Rh": -2.99, "In": -0.35, "Al": 1.19}, "charges_of_unlike_sites_e": {"Al1": 1.5, "Al2": 0.89}, "mean_basin_volumes_Å3": {"Sr": 19.5, "Rh": 30.5, "In": 27.5, "Al": 12.2}}, "ground_state": {"method": "r²SCAN", "program": "our DFT code", "energy_above_hull_meV_per_atom": 117, "magnetic_order": "none"}, "run_times": {"this_property": ["Our DFT code, r²SCAN single point with Bader charges (12 atoms, 360 k-points): 9 s on 16 vCPUs (AMD EPYC)."]}}